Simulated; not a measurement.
{"material": "amorphous W₇₀Si₁₉Ti₁₁", "nominal_atomic_percent": {"Si": 19.0, "Ti": 11.0, "W": 70.0}, "how_its_cells_were_made": "The learned potential PET-MAD-S 1.6 cooled 6 melts of about 100 atoms (starting temperature 3100 to 3700 K) at 35 to 41 K/ps, with its pressure corrected to DFT's, to 45% of their starting temperature, and then to 300 K in a few ps. VASP, in r²SCAN at one k-point, without spin, then relaxed each glass's atoms and volume at 0 K. So fast a quench leaves more disorder than a real glass has, and the composition may really crystallise or unmix.", "cell": "Number 6 of 6. One cell's values scatter about the glass's.", "atoms_in_the_cell": {"Si": 19, "Ti": 11, "W": 70}, "structure": {"method": "A learned potential's quench, relaxed in r²SCAN by VASP.", "cubic_cell_side_angstrom": 11.615, "positions_angstrom": {"Si": [[5.08, 0.2, 2.68], [11.54, 11.0, 11.05], [5.0, 6.16, 5.45], [8.4, 11.2, 1.67], [8.74, 2.5, 1.11], [1.08, 4.64, 4.89], [9.46, 8.97, 7.05], [0.14, 0.74, 1.92], [2.69, 3.38, 1.85], [6.08, 5.23, 3.13], [2.73, 4.99, 8.6], [1.75, 8.63, 5.06], [6.32, 0.59, 6.18], [0.92, 10.1, 8.45], [2.42, 8.9, 10.66], [5.76, 2.76, 5.2], [1.41, 0.94, 5.77], [10.26, 5.4, 9.17], [11.35, 1.65, 10.42]], "Ti": [[7.59, 8.54, 8.86], [2.75, 0.89, 2.06], [0.89, 5.14, 2.46], [9.34, 6.49, 6.75], [7.05, 8.01, 6.01], [11.24, 2.59, 6.21], [7.33, 2.34, 10.23], [0.52, 3.61, 9.15], [7.49, 5.26, 8.93], [11.43, 8.45, 11.38], [7.26, 4.81, 5.82]], "W": [[5.08, 4.43, 9.96], [1.2, 2.41, 3.76], [7.71, 3.37, 3.35], [5.01, 9.19, 10.13], [1.09, 10.93, 3.85], [6.22, 6.89, 10.86], [2.05, 1.28, 11.09], [10.06, 0.04, 3.99], [3.59, 1.22, 4.48], [4.46, 2.55, 0.16], [10.48, 9.1, 4.64], [9.97, 10.33, 9.21], [3.3, 2.58, 9.1], [6.97, 4.37, 0.49], [1.82, 6.94, 0.7], [9.3, 0.55, 11.17], [1.12, 1.02, 8.23], [2.23, 3.26, 6.6], [8.86, 6.44, 11.14], [3.51, 4.27, 4.22], [2.96, 6.81, 3.64], [10.23, 7.74, 9.17], [7.08, 10.76, 10.67], [11.37, 5.54, 11.49], [3.69, 6.74, 10.33], [11.61, 6.78, 4.68], [5.23, 0.85, 9.76], [9.57, 3.62, 10.65], [10.16, 7.38, 2.06], [0.99, 8.4, 2.69], [8.14, 10.58, 5.8], [8.71, 9.02, 0.19], [2.67, 10.53, 6.35], [2.57, 6.3, 6.38], [2.31, 4.41, 11.15], [9.53, 4.82, 1.76], [6.58, 1.2, 0.96], [8.53, 1.97, 5.78], [7.4, 0.67, 3.69], [4.25, 5.41, 1.27], [8.18, 9.22, 3.34], [5.25, 6.94, 8.05], [3.46, 9.91, 3.27], [10.18, 2.51, 3.29], [0.17, 5.31, 7.12], [1.67, 10.3, 0.96], [0.08, 2.98, 0.86], [4.23, 8.48, 5.73], [9.98, 4.51, 4.86], [6.24, 9.77, 1.6], [9.83, 1.63, 8.5], [5.17, 2.83, 2.72], [9.3, 3.88, 7.53], [6.55, 2.59, 7.74], [3.01, 8.47, 8.2], [5.76, 10.28, 4.62], [1.12, 6.73, 9.4], [5.62, 7.74, 3.49], [10.64, 10.09, 1.85], [4.02, 1.15, 7.03], [0.29, 8.23, 7.05], [7.29, 6.95, 1.64], [5.48, 10.22, 7.67], [10.65, 11.29, 6.73], [4.08, 8.22, 1.15], [4.24, 11.0, 0.32], [8.52, 6.46, 3.96], [3.07, 11.09, 9.29], [4.7, 4.3, 7.07], [7.8, 0.11, 8.24]]}}, "density": {"method": "The volume that VASP's r²SCAN gave after the learned potential's quench.", "known_error": "Against 31 measured amorphous metals it was 3% high on average, and its root-mean-square error in a change was 9%.", "g_per_cm3": 14.8}, "resistivity": {"method": "Calculated by the Kubo–Greenwood formula, in r²SCAN without spin, by our plane-wave PAW DFT code, at 500 eV on a shifted 3×3×3 mesh. The formula's delta function is broadened to a half-width of 0.1 eV at 1/e of its height. The conductivity is averaged over the axes. The structure is VASP's relaxed one, with no thermal motion, so the temperature enters only by the Fermi function. Spin–orbit coupling, localisation beyond the cell, and a real sample's impurities, voids and surfaces are left out.", "known_error": "It narrowly missed our bar on 93 measured amorphous metals with under 40% of Mn, Fe and Co. It was about 10% low on average, and the root-mean-square error of the logarithm was 26% (32% among films), against 53% for one constant. By a split made afterwards, the 71 that are based on transition metals give 21% against 28%, with 83% of clearly different pairs in the right order, where our bar is 85%. All ten that measure over 300 µΩ cm came out at 0.4 to 0.7 of that. Only one of the 93 held nitrogen, and none was a boride or phosphide of an early transition metal.", "cautions": ["Some of these results are doubtful; see the notes after them."], "at_300_k_microohm_cm": 183.0, "at_other_broadenings_microohm_cm": {"0.05 eV": 200.0, "0.2 eV": 179.0, "0.4 eV": 167.0}, "notes_on_the_results": {"cautions": ["In this cell, the program found no broadening at which the conductivity is level at 300 K.", "Among the checked alloys that were calculated at 100 to 200 µΩ cm, one constant did as well as this method (22%), so a small difference from another such alloy may not be real."]}}, "density_of_states": {"method": "Our sums over the same levels, in r²SCAN without spin, by our plane-wave PAW DFT code, each broadened by exp(−x²/s²) with s = 0.15 eV, and counting both spins.", "known_error": "It wasn't checked against measurements. A measured Sommerfeld coefficient is larger than the bare one, by the electrons' coupling to vibrations and spins.", "at_the_fermi_level_per_ev_and_atom": 0.58}, "run_times": ["r²SCAN ground state and Kubo–Greenwood sums in our DFT code (100 atoms): 255 s on 16 vCPUs (AMD EPYC)."]}